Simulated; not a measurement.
{"formula": "ScIr6Ga5", "space_group": "Immm", "property": "optical response and colour of a metal", "method": {"name": "r²SCAN", "program": "dft", "known_error": "In our tests on 21 metals, its reflectance near 633 nm missed the measured one by 4 percentage points in the median, but by 19 to 28 in copper, TiN and AuAl₂, and in an earlier test by 38 in VN."}, "notes": ["The spectrum is that of independent particles, without local fields or spin–orbit coupling. The free electrons' damping isn't calculated, but taken as 0.1 eV. The transitions between bands are smeared by 0.1 eV, and their lifetimes, which would smooth peaks and dips, are left out.", "A reflectance is a flat surface's at normal incidence, and the colour is that of its mirror reflection in daylight. They and ε are means over polarisations. The film is free-standing and has that mean ε, and the sunlight is AM1.5G. The sphere is far smaller than the wavelength, and a value for a range is a mean over photon energy.", "The lowest plasmon is taken as the first energy at which ε₁ rises through zero with an ε₂ under 2, or under 5 if that zero is sharp. The strongest peak of energy loss can lie far higher. Over 8 eV ε₁ often grazes zero, so the plasmon can be many eV wide, and another zero could have counted. Its energy hasn't been tested against measurement."], "caution": "The crystal's structure or ground state is in some doubt; see the notes after the results.", "structure": {"cell": {"a": 4.309, "b": 6.14, "c": 12.889}, "sites": [["Sc", "2a", 0, 0, 0], ["Ir", "4h", 0, 0.2362, 0.5], ["Ir", "8l", 0, 0.2566, 0.1712], ["Ga", "2d", 0.5, 0, 0.5], ["Ga", "4i", 0, 0, 0.3312], ["Ga", "4j", 0.5, 0, 0.1599]], "relaxed_in": "r²SCAN", "starting_structure": "a guess, made by putting other elements into another crystal's structure, and relaxing or resizing it with learned potentials"}, "values": {"unscreened_plasma_energy_of_free_electrons_eV": 3.38, "least_unscreened_plasma_energy_over_polarisations_eV": 3.06, "polarisation_of_plasmon_and_onset": "along b", "lowest_plasmon_eV": 19.82, "interband_onset_eV": null, "reflectance_percent": {"450 nm": 44, "550 nm": 44, "633 nm": 48, "650 nm": 48}, "permittivity_at_633_nm": {"ε1": 6.6, "ε2": 18}, "interband_ε2": {"0.5 eV": 38, "0.75 eV": 36, "1 eV": 28, "1.25 eV": 22, "1.5 eV": 18, "2 eV": 18, "3 eV": 15, "5 eV": 10}, "colour_CIELAB": {"L*": 73, "a*": 2, "b*": 1, "C*": 3}, "sunlight_absorbed_by_an_opaque_piece_percent": 50, "daylight_through_a_10_nm_film_percent": 28, "width_of_hyperbolic_range_eV": 0.0, "absorption_of_a_small_sphere_in_water_um2_per_um3": {"400 to 700 nm": 12, "700 to 1350 nm": 5.7}, "mean_interband_ε2_from_800_to_2500_nm": 28}, "ground_state": {"method": "r²SCAN", "program": "dft", "energy_above_hull_meV_per_atom": 4, "magnetic_order": "none"}, "notes_on_the_results": {"notes": ["The free electrons' plasma energy is 3.38 eV (3.4 along a, 3.6 along b and 3.1 along c). The plasmon is given for light polarised along b, where the crystal conducts best. That polarisation's ε₁ first rises through zero at 1.11 eV, but with an ε₂ of 22 that is too damped to count as a plasmon. The lowest zero that is sharp, or has little loss, is the plasmon at 19.82 eV.", "Up to 8 eV, the mean ε₂ of the transitions between bands has a local peak of 11 at 7.0 eV. For light polarised along b, the ε₂ of the transitions between bands is already over 1 at 0.3 eV, the lowest energy that is looked at, so no onset is given. A clear window, in which it stays under 1 just above the plasmon, is looked for only where the plasmon lies under 5 eV.", "At 633 nm, depending on the polarisation, it reflects 47% along a, 46% along b and 50% along c, a contrast of 4 points.", "The absorption of a small sphere of it in water has no strong, clear peak between 0.5 and 5 eV, but rises to 44 μm² per μm³ by 5 eV. The sphere's plasmon needs ε₁ near −3.5 and a small ε₂.", "From 0.51 eV to 1.18 eV, ε₁ is negative for one polarisation and positive for another, and that is the widest of several such stretches. But to count as hyperbolic it has to be larger in size than ε₂ in both, and no such range is 0.05 eV wide. Within that stretch it comes nearest at 0.70 eV, where ε is 4.4 + 46i along a, −8.2 + 35i along b and 9.1 + 39i along c.", "The remaining notes are on the crystal's structure and ground state.", "Learned potentials relaxed some other structures of this formula and put them higher, and DFT didn't calculate them, so one may still be lower."]}, "run_times": {"this_property": ["r²SCAN single point with independent-particle optics (12 atoms, 360 k-points, 180-point k-mesh for the optics, 179 bands, k·p interpolation between the k-points): 3.1 min on 4 vCPUs (Intel Xeon)."]}}